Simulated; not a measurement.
{"formula": "Co2AsTe2", "space_group": "P6_3/mmc", "property": "plasma frequency and Fermi velocity", "method": {"name": "r²SCAN+rVV10", "program": "The DFT code and BoltzTraP2 26.3.1", "known_error": "In our tests on 28 metals, its plasma frequencies missed the measured ones by 13% in the median and were mostly too high, most of all in the magnets Fe and FeSn, at 1.7 and 2.6 times the measured."}, "notes": ["BoltzTraP2 interpolated the bands from 260 irreducible k-points. The sums over the Fermi surface are at 300 K, without spin–orbit coupling. The plasma frequency is Drude's, unscreened. All electrons are taken to have one mean free path λ, which isn't calculated. Correlations that make electrons heavier are left out.", "The remaining notes are on the crystal's structure and ground state.", "r²SCAN puts the magnetic metals Cr, Fe and Co too low in energy beside many of their compounds, so this crystal's energy above the hull may be too high."], "values": {"plasma_frequency_eV": 3.66, "rms_fermi_velocity_1e5_m_per_s": 4.54, "resistivity_times_mean_free_path_1e-16_ohm_m2": 17.1, "lowest_plasma_frequency_eV": 2.35, "highest_plasma_frequency_eV": 4.16, "resistivity_times_mean_free_path_along_best_axis_1e-16_ohm_m2": 13.4, "resistivity_times_mean_free_path_along_worst_axis_1e-16_ohm_m2": 39.2}, "structure": {"cell": {"a": 3.662, "c": 16.312}, "sites": [["Co", "4e", 0, 0, 0.1755], ["As", "2c", "1/3", "2/3", 0.25], ["Te", "4f", "1/3", "2/3", 0.593]], "relaxed_in": "r²SCAN+rVV10", "starting_structure": "a calculated one, made by putting other elements into a structure from the Materials Project or the Crystallography Open Database and relaxing it with the learned potential PET-OMat"}, "ground_state": {"method": "r²SCAN+rVV10", "program": "dft", "energy_above_hull_meV_per_atom": 43, "magnetic_order": "none"}, "notes_on_the_results": {"notes": ["The plasma frequency is 4.16 eV in the ab plane and 2.35 along c, with a root mean square of 3.66. On their own k-mesh, these sums have 0.47 states per eV and atom at the Fermi level.", "The resistivity times λ is 13.4 × 10⁻¹⁶ Ω m² in the ab plane and 39.2 along c, with a harmonic mean of 17.1."]}, "run_times": {"this_property": ["r²SCAN+rVV10 single point with band energies, 5 runs (10 atoms, 363 k-points): from 12 s (bands at 42 k-points) to 49 s (bands at 260 k-points) on 4 vCPUs, summing to 2.7 min.", "BoltzTraP2, band interpolation and Boltzmann transport, 3 runs (10 atoms, 12 bands): from 5 s (42 irreducible k-points) to 6 s (260 irreducible k-points) on 4 vCPUs (Intel Xeon), summing to 16 s.", "Together these used 12 vCPU-minutes."]}}